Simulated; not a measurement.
{"material": "amorphous Sb₆₀S₄₀", "nominal_atomic_percent": {"S": 40.0, "Sb": 60.0}, "how_its_cells_were_made": "A learned potential (a NEP) cooled 6 melts of about 100 atoms (starting temperature 1200 K) at 0.7 K/ps, under 0.3 GPa, and another, PET-MAD, annealed them. VASP, in r²SCAN+rVV10 without spin, then relaxed each glass's atoms and volume at 0 K. The melts were cooled under a load, which was chosen to bring six trial glasses near their measured densities. So fast a quench leaves more disorder than a real glass has, and the composition may really crystallise or unmix.", "cell": "Number 1 of 6. One cell's values scatter about the glass's.", "atoms_in_the_cell": {"S": 40, "Sb": 60}, "structure": {"method": "A learned potential's quench, last relaxed in r²SCAN+rVV10 by our DFT code.", "cubic_cell_side_angstrom": 14.209, "positions_angstrom": {"S": [[11.41, 14.03, 6.28], [12.81, 11.17, 3.47], [13.79, 13.76, 12.62], [2.86, 10.1, 6.88], [6.83, 12.04, 0.96], [6.33, 6.78, 8.36], [13.63, 1.91, 4.02], [10.72, 13.93, 9.82], [3.52, 11.16, 0.72], [9.21, 8.06, 2.93], [12.04, 9.17, 0.43], [10.97, 12.83, 0.72], [13.83, 2.5, 7.7], [12.87, 7.32, 3.36], [6.82, 13.75, 9.81], [9.74, 2.13, 3.42], [2.05, 12.91, 3.53], [2.27, 12.03, 10.21], [8.76, 10.16, 13.69], [0.4, 5.25, 10.53], [8.48, 5.17, 4.89], [3.23, 9.04, 12.62], [9.33, 5.29, 9.6], [5.45, 0.68, 13.1], [8.31, 1.58, 7.18], [14.12, 4.78, 5.51], [1.4, 8.34, 9.61], [11.89, 7.61, 9.79], [6.21, 1.33, 2.56], [6.16, 3.13, 9.7], [13.75, 8.9, 6.51], [13.28, 10.7, 10.88], [7.91, 8.65, 10.85], [2.66, 13.83, 6.83], [6.97, 10.13, 7.75], [10.96, 6.6, 6.48], [12.31, 2.0, 0.8], [12.26, 5.74, 13.22], [5.49, 11.44, 11.75], [10.56, 10.73, 7.76]], "Sb": [[8.17, 1.59, 9.64], [10.95, 1.59, 12.96], [0.89, 11.62, 12.26], [5.31, 3.71, 5.43], [12.82, 6.07, 8.03], [1.25, 6.9, 4.85], [2.96, 3.21, 6.96], [0.8, 13.49, 1.42], [10.24, 10.49, 1.46], [1.78, 7.41, 14.06], [8.66, 4.77, 11.9], [4.72, 12.99, 1.8], [12.44, 0.12, 2.57], [3.09, 0.11, 12.68], [8.43, 8.2, 8.5], [0.73, 10.63, 8.88], [12.44, 4.89, 3.75], [8.42, 11.75, 4.53], [8.51, 0.37, 2.19], [11.18, 3.75, 8.68], [2.53, 2.21, 10.77], [3.75, 8.65, 10.27], [3.97, 6.39, 1.49], [7.05, 4.75, 2.88], [2.76, 0.91, 4.66], [12.79, 3.46, 11.1], [4.48, 1.53, 8.77], [13.56, 7.26, 11.57], [0.2, 5.21, 1.54], [2.59, 4.89, 12.64], [2.62, 6.08, 7.42], [8.34, 2.07, 14.05], [2.53, 1.58, 0.94], [10.11, 9.03, 11.94], [5.02, 4.22, 14.13], [14.15, 1.18, 9.81], [5.53, 11.92, 4.53], [4.34, 5.81, 10.41], [11.71, 8.58, 5.2], [8.51, 12.06, 7.41], [0.62, 10.87, 5.18], [5.46, 8.76, 4.25], [5.67, 0.74, 4.9], [4.3, 11.99, 7.27], [11.4, 12.97, 12.38], [6.3, 6.33, 12.54], [5.13, 6.57, 6.16], [7.68, 4.03, 7.03], [0.44, 3.03, 13.87], [8.26, 8.91, 5.08], [9.59, 3.93, 1.72], [13.74, 0.6, 6.07], [10.04, 6.66, 13.62], [1.99, 9.39, 3.12], [5.53, 10.17, 13.88], [6.92, 7.53, 1.97], [2.44, 4.75, 3.27], [12.05, 12.67, 8.28], [14.05, 10.43, 1.45], [7.05, 13.21, 12.25]]}}, "density": {"method": "The volume that VASP's r²SCAN+rVV10 gave after the learned potential's quench.", "known_error": "It was about 4% under the measured density in 32 chalcogenide glasses and films.", "g_per_cm3": 4.97}, "thermal_conductivity": {"method": "Calculated by the harmonic theory of Allen and Feldman, in r²SCAN+rVV10 without spin, by our plane-wave PAW DFT code. That relaxed the cell's atoms again at its volume, to 0.003 eV/Å, and found its force constants by perturbation theory, at 300 eV and Γ. They were interpolated to 4×4×4 wavevectors. The long-ranged forces of the Born charges are left out in this cell, where the filled and empty levels at that k-point, which may be a defect's, lie within 0.5 eV, and the levels there are smeared by 0.05 eV. A mode's diffusivity sums its couplings to the others by the heat flux, and we gave that sum's delta function a Gaussian's standard deviation of 0.41 meV, which is four spacings of the lower half of the modes. The modes have Bose–Einstein statistics, and the structure is frozen at every temperature. Anharmonicity, the long free paths of sound waves, any electrons' heat and a film's interfaces are left out.", "known_error": "It usually reads low, and it failed its check on changes. For about 35 chalcogenide glasses and films at room temperature, it gave a median of about 0.75 of the measured value, and 0.6 to 1.15 for eight in ten. Most bulk selenides read about 0.7, as did Ge₂Sb₂Te₅, the best-measured film, while one laboratory's films and two Te-rich glasses mostly read high. It followed the changes among bulk Ge–Ga–Se glasses, but among like tellurides it did worse than assuming none. Other temperatures are unchecked, and many such glasses soften or crystallise below 600 K.", "at_300_k_w_per_m_k": 0.185, "along_x_y_and_z_at_300_k_w_per_m_k": [0.164, 0.191, 0.201], "by_temperature_w_per_m_k": {"100 K": 0.163, "150 K": 0.175, "200 K": 0.181, "250 K": 0.184, "300 K": 0.185, "400 K": 0.187, "500 K": 0.188, "600 K": 0.189}}, "run_times": ["r²SCAN+rVV10 relaxation, perturbation theory and Allen–Feldman sums in our DFT code (100 atoms): 615 s on 16 vCPUs (AMD EPYC)."]}